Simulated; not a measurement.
{"material": "amorphous SiO₂/largely crystalline HfO₂ with an oxide layer of 75% Sm and 25% Rb", "family": "dipole layers between amorphous silica and largely crystalline hafnia", "design": {"dopant": "Rb", "codopant": "Sm", "share": 75}, "added_cations_1e14_per_cm2": {"Rb": 1.81, "Sm": 5.44}, "method": "Learned potentials made this structure. NEP89 quenched the two films, and PET-MAD relaxed them, and then, with every mass set to 25 u, melted the middle of the stack at 5000 K, held it at 3200 K for 4.5 ps, cooled it to 1400 K in 9 ps and then to 100 K, and relaxed it. r²SCAN in our DFT code at 500 eV (PAW, Γ point, dipole correction) then relaxed it for up to 12 steps, towards 0.12 eV/Å. Atoms tagged 0 stayed where the potentials put them, and those tagged 2 moved as one body. The undoped stacks' and crystalline oxides' values were calculated beforehand in our DFT code, with the same PAW files. A threshold shift is the vacuum step of a blank, which is the same stack with a layer of HfO₂, less this stack's. The learned potential is poor for open 4f shells, so it melted Y in place of Sm, and only the DFT relaxation tells the two apart. There Sm is trivalent, with its 4f electrons held in the core, so their levels are left out of the gap.", "check_against_measurements": "This method missed its check: for six elements, differences between mean shifts were 0.32 V off, where 0.25 was allowed and predicting no change gives 0.44. That supports a large change's direction, and not its size. The other quantities are unchecked. No measured shift was compared for Rb. No measured shift was compared for Sm.", "limits": "There is no silicon channel, gate metal or fixed charge, and the layer was put at the interface by hand. The potentials have no explicit long-range electrostatics. PET-MAD's energies favour large dipoles more than r²SCAN's do, so it probably exaggerates differences between layers. The slab's free faces can set its gap. The melt's height is fixed by an assumed volume for each oxide, which the added thickness mostly repeats.", "note": "This is one small glass. Its step scatters from glass to glass by 0.6 to 1.2 V, depending on the layer, so only the mean of many is a prediction. A state's shares are as our DFT code divides it among the atoms, and another division would give other shares.", "caution": "Some of these results are doubtful; see the notes after them.", "zero_of_the_shifts": "The blank only adds HfO₂ to HfO₂, which should shift nothing, yet its vacuum step lies 0.26 ± 0.05 V from that of the stack with no layer, for an unknown cause. So the zero of these shifts is unsure by about that much, and those from the blank were mostly more negative than the measured ones.", "threshold_shift_of_all_cells_V": {"mean": -0.799, "standard_error": 0.088, "cells": 126, "mean_from_the_stack_with_no_layer": -0.53}, "r2SCAN": {"vacuum_step_hafnia_less_silica_eV": 0.295, "slab_gap_eV": 3.754, "highest_filled_state_shares": {"Si": 0.01, "O": 0.93, "Hf": 0.02, "Sm": 0.04, "Rb": 0.0}, "lowest_empty_state_shares": {"Si": 0.27, "O": 0.69, "Hf": 0.0, "Sm": 0.02, "Rb": 0.01}, "threshold_shift_V": -1.256, "largest_force_left_eV_per_angstrom": 0.668, "dopants": {"Rb": {"effective_coordination_number": 6.63, "oxygen_bond_angstrom": 3.062, "share_of_its_oxygens_on_Si": 0.6, "share_of_its_oxygens_on_Hf": 0.33}, "Sm": {"effective_coordination_number": 5.49, "oxygen_bond_angstrom": 2.343, "share_of_its_oxygens_on_Si": 0.3, "share_of_its_oxygens_on_Hf": 0.6}}, "Si_O_Si_bridges": 44, "oxygens_on_one_Si": 7, "O_O_bonds": 0}, "structure_from_the_learned_potentials": {"cell_angstrom": [10.5, 10.5, 29.0], "elements": "Si O Si O O Si Si O Si O O O O Si O Si O O O O Si O Si O O Si Si Si O O O O Si O O Si O O O Si O O O Si O Si O O O O O O O Si Si O O O O O O O Si Si Si O Si O O Si O O Hf Hf Hf Hf Hf O O O Hf Hf O Hf Hf O O O O O O Hf O O O O O O Hf Hf O Hf O O O O O O Hf O O O Hf O Hf O Hf Hf O O O O O Hf O Hf O O O O O Hf Hf O Hf Hf O O O O O O O O O O O Sm Sm Sm Rb O O O Sm O Sm Sm Rb O O O", "tags": "111100101001000000000101111000010101001010100010101100110001111111110011222122222111221121121212111112121112121222121121221212121221122121112122111111111111111111", "positions_angstrom": [[7.022, 4.595, 8.913], [4.962, 2.087, 11.691], [0.824, 0.967, 11.502], [5.564, 8.838, 14.959], [0.617, 8.298, 5.562], [5.634, 7.336, 8.242], [4.729, 4.603, 13.646], [6.863, 6.361, 8.692], [0.644, 9.038, 13.603], [8.092, 10.269, 7.638], [0.619, 5.64, 5.698], [4.999, 7.984, 9.585], [3.835, 1.949, 5.072], [0.667, 4.243, 6.528], [4.625, 6.351, 7.416], [8.202, 0.136, 6.044], [4.425, 3.103, 7.313], [7.179, 9.641, 5.232], [0.771, 4.534, 8.126], [8.822, 2.155, 8.272], [4.677, 1.736, 8.151], [5.892, 3.812, 9.74], [8.435, 2.931, 6.905], [2.792, 9.333, 9.06], [5.44, 3.519, 14.632], [1.282, 7.525, 11.128], [3.756, 1.268, 11.008], [1.352, 7.004, 6.158], [7.817, 1.752, 5.921], [5.42, 7.312, 5.07], [9.778, 3.491, 6.205], [0.548, 8.566, 10.117], [3.579, 0.453, 5.714], [7.868, 0.507, 13.006], [2.006, 3.444, 6.095], [3.766, 8.825, 10.245], [9.753, 10.49, 5.563], [1.272, 7.04, 7.791], [2.886, 7.831, 11.191], [5.799, 8.831, 5.636], [4.15, 10.172, 11.073], [2.869, 7.014, 5.609], [2.325, 1.619, 11.728], [7.788, 0.97, 8.686], [6.238, 1.427, 8.475], [0.658, 9.84, 6.06], [8.224, 4.85, 9.961], [2.009, 0.063, 5.505], [9.512, 6.599, 8.713], [0.725, 9.852, 7.668], [8.037, 0.638, 10.25], [9.942, 1.779, 11.762], [3.978, 0.544, 7.292], [3.627, 3.347, 5.917], [8.372, 6.495, 9.85], [0.87, 0.575, 9.927], [5.976, 8.555, 7.229], [4.214, 4.76, 5.318], [7.401, 4.099, 7.428], [0.723, 7.643, 12.662], [9.786, 9.18, 14.483], [3.762, 1.784, 9.48], [5.987, 3.284, 11.339], [0.532, 6.019, 8.797], [8.319, 1.343, 11.733], [5.579, 4.568, 12.205], [1.217, 9.702, 9.165], [7.49, 2.782, 11.673], [4.566, 9.791, 5.154], [4.319, 6.324, 5.814], [0.819, 10.205, 12.501], [1.03, 6.087, 10.358], [6.908, 4.406, 22.398], [9.495, 2.653, 23.497], [4.245, 9.655, 23.489], [2.507, 4.253, 18.418], [9.498, 9.652, 23.494], [8.348, 0.906, 23.922], [5.499, 6.154, 21.914], [2.777, 6.155, 22.109], [1.661, 4.406, 22.4], [5.431, 6.173, 19.862], [4.142, 0.918, 20.049], [10.383, 2.701, 19.833], [9.494, 6.152, 23.496], [5.539, 4.408, 23.873], [9.394, 7.92, 19.954], [1.565, 6.189, 18.338], [0.289, 7.908, 23.863], [3.685, 7.574, 16.786], [6.49, 2.435, 18.126], [1.662, 7.906, 22.393], [9.122, 6.166, 18.205], [8.347, 4.406, 23.924], [6.654, 9.671, 18.318], [0.288, 4.401, 23.87], [7.578, 4.392, 16.412], [4.152, 4.63, 19.574], [2.65, 7.956, 18.454], [2.61, 0.954, 18.552], [3.832, 9.809, 18.162], [6.91, 7.901, 22.394], [1.374, 4.399, 20.276], [2.774, 2.658, 22.113], [6.657, 0.931, 20.228], [4.946, 1.117, 15.698], [6.462, 6.3, 18.162], [0.25, 2.648, 21.914], [5.252, 2.634, 19.701], [8.029, 6.152, 22.103], [6.679, 7.909, 20.247], [5.496, 2.664, 21.913], [6.912, 0.906, 22.395], [2.774, 9.656, 22.101], [0.014, 9.603, 19.816], [5.538, 0.907, 23.862], [7.956, 0.854, 18.513], [5.273, 9.689, 19.758], [8.348, 7.898, 23.922], [8.991, 2.667, 18.284], [8.024, 2.657, 22.108], [3.098, 7.909, 23.92], [9.369, 0.846, 20.007], [4.245, 2.657, 23.499], [1.425, 7.962, 20.266], [1.659, 0.905, 22.395], [2.846, 4.399, 16.525], [3.098, 0.904, 23.92], [1.414, 0.801, 20.223], [0.247, 9.657, 21.909], [5.539, 7.906, 23.866], [7.964, 7.93, 18.342], [7.951, 4.482, 18.337], [3.098, 4.409, 23.93], [4.247, 6.156, 23.499], [0.028, 6.157, 19.778], [5.497, 9.651, 21.906], [1.288, 9.518, 18.133], [8.261, 0.753, 16.264], [6.65, 4.386, 20.14], [0.254, 6.151, 21.916], [1.236, 2.632, 18.359], [0.288, 0.901, 23.868], [8.021, 9.653, 22.112], [9.384, 4.46, 20.001], [2.112, 0.912, 16.421], [8.195, 7.341, 11.104], [5.713, 6.927, 16.018], [0.151, 10.275, 16.32], [7.542, 9.687, 14.825], [2.033, 6.232, 14.849], [3.214, 4.069, 13.624], [7.722, 7.953, 16.343], [3.796, 2.558, 18.205], [3.83, 9.755, 15.823], [9.264, 9.675, 18.083], [6.768, 2.447, 15.9], [3.4, 2.682, 15.41], [8.096, 5.628, 13.292], [4.164, 7.787, 19.751], [5.007, 6.072, 14.21], [1.766, 9.167, 14.773]]}, "structure_after_r2SCAN": {"cell_angstrom": [10.5, 10.5, 29.0], "elements": "Si O Si O O Si Si O Si O O O O Si O Si O O O O Si O Si O O Si Si Si O O O O Si O O Si O O O Si O O O Si O Si O O O O O O O Si Si O O O O O O O Si Si Si O Si O O Si O O Hf Hf Hf Hf Hf O O O Hf Hf O Hf Hf O O O O O O Hf O O O O O O Hf Hf O Hf O O O O O O Hf O O O Hf O Hf O Hf Hf O O O O O Hf O Hf O O O O O Hf Hf O Hf Hf O O O O O O O O O O O Sm Sm Sm Rb O O O Sm O Sm Sm Rb O O O", "tags": "111100101001000000000101111000010101001010100010101100110001111111110011222122222111221121121212111112121112121222121121221212121221122121112122111111111111111111", "positions_angstrom": [[7.044, 4.618, 8.904], [5.114, 2.052, 11.632], [0.926, 1.012, 11.414], [5.798, 8.639, 14.614], [0.617, 8.298, 5.562], [5.634, 7.336, 8.242], [4.806, 4.734, 13.462], [6.863, 6.361, 8.692], [0.714, 9.03, 13.44], [8.092, 10.269, 7.638], [0.619, 5.64, 5.698], [5.054, 7.993, 9.593], [3.835, 1.949, 5.072], [0.667, 4.243, 6.528], [4.625, 6.351, 7.416], [8.202, 0.136, 6.044], [4.425, 3.103, 7.313], [7.179, 9.641, 5.232], [0.771, 4.534, 8.126], [8.822, 2.155, 8.272], [4.677, 1.736, 8.151], [5.918, 3.783, 9.657], [8.435, 2.931, 6.905], [2.864, 9.314, 9.023], [5.905, 4.094, 14.539], [1.32, 7.501, 11.06], [3.843, 1.273, 11.014], [1.352, 7.004, 6.158], [7.817, 1.752, 5.921], [5.42, 7.312, 5.07], [9.778, 3.491, 6.205], [0.609, 8.567, 10.061], [3.579, 0.453, 5.714], [8.089, 0.836, 13.073], [2.006, 3.444, 6.095], [3.809, 8.818, 10.243], [9.753, 10.49, 5.563], [1.272, 7.04, 7.791], [2.918, 7.791, 11.13], [5.799, 8.831, 5.636], [4.185, 10.161, 11.081], [2.869, 7.014, 5.609], [2.42, 1.623, 11.733], [7.788, 0.97, 8.686], [6.238, 1.427, 8.475], [0.658, 9.84, 6.06], [8.241, 4.886, 9.947], [2.009, 0.063, 5.505], [9.503, 6.594, 8.653], [0.725, 9.852, 7.668], [8.08, 0.667, 10.255], [10.076, 1.886, 11.615], [3.978, 0.544, 7.292], [3.627, 3.347, 5.917], [8.389, 6.525, 9.821], [1.015, 0.618, 9.845], [5.976, 8.555, 7.229], [4.214, 4.76, 5.318], [7.401, 4.099, 7.428], [0.741, 7.599, 12.575], [9.904, 9.186, 14.344], [3.787, 1.781, 9.485], [6.064, 3.314, 11.262], [0.518, 6.015, 8.778], [8.455, 1.481, 11.671], [5.621, 4.631, 12.026], [1.294, 9.706, 9.136], [7.594, 2.888, 11.565], [4.566, 9.791, 5.154], [4.319, 6.324, 5.814], [0.81, 10.19, 12.316], [1.02, 6.063, 10.326], [7.413, 4.448, 22.076], [10.0, 2.695, 23.175], [4.75, 9.698, 23.168], [3.08, 4.371, 18.219], [10.002, 9.695, 23.172], [8.853, 0.949, 23.6], [6.004, 6.196, 21.592], [3.282, 6.197, 21.787], [2.166, 4.448, 22.079], [5.948, 6.156, 19.558], [4.651, 0.945, 19.733], [10.942, 2.739, 19.495], [9.999, 6.194, 23.174], [6.044, 4.451, 23.551], [9.855, 7.935, 19.687], [2.02, 6.215, 18.038], [0.794, 7.95, 23.541], [3.818, 7.675, 16.399], [7.04, 2.619, 17.746], [2.166, 7.948, 22.071], [9.614, 6.246, 17.854], [8.852, 4.448, 23.603], [7.086, 9.772, 17.914], [0.793, 4.444, 23.549], [8.447, 4.389, 16.014], [4.658, 4.6, 19.448], [3.061, 8.04, 18.179], [3.112, 0.987, 18.293], [4.285, 9.828, 17.864], [7.415, 7.943, 22.073], [1.872, 4.447, 19.979], [3.279, 2.7, 21.791], [7.146, 0.999, 19.877], [5.657, 1.056, 15.302], [6.94, 6.118, 17.844], [0.755, 2.69, 21.593], [5.811, 2.682, 19.393], [8.534, 6.194, 21.781], [7.158, 7.939, 19.855], [6.0, 2.706, 21.592], [7.416, 0.948, 22.073], [3.279, 9.699, 21.78], [0.431, 9.621, 19.525], [6.042, 0.95, 23.54], [8.435, 0.94, 18.197], [5.763, 9.714, 19.399], [8.853, 7.941, 23.6], [9.567, 2.675, 17.976], [8.529, 2.7, 21.786], [3.603, 7.952, 23.598], [9.861, 0.878, 19.672], [4.75, 2.7, 23.177], [1.901, 8.014, 19.949], [2.164, 0.948, 22.073], [3.988, 4.822, 16.492], [3.603, 0.946, 23.599], [1.89, 0.924, 19.908], [0.752, 9.699, 21.587], [6.044, 7.948, 23.544], [8.376, 7.911, 17.995], [8.49, 4.483, 17.978], [3.602, 4.451, 23.608], [4.751, 6.198, 23.177], [0.485, 6.207, 19.464], [6.002, 9.694, 21.584], [1.731, 9.65, 17.877], [8.822, 0.906, 16.066], [7.178, 4.388, 19.866], [0.759, 6.193, 21.594], [1.798, 2.769, 17.982], [0.793, 0.943, 23.547], [8.526, 9.695, 21.791], [9.886, 4.498, 19.623], [2.655, 1.002, 16.145], [8.261, 7.441, 11.026], [5.713, 6.629, 15.724], [0.503, 10.459, 16.058], [7.612, 9.777, 14.841], [1.968, 6.046, 14.922], [3.494, 3.806, 13.575], [7.91, 7.843, 16.072], [4.317, 2.596, 17.937], [4.088, 9.712, 15.376], [9.661, 9.638, 17.785], [7.484, 2.587, 15.296], [4.077, 2.73, 15.468], [8.43, 6.196, 13.507], [4.673, 7.75, 19.315], [4.572, 6.27, 13.81], [1.92, 9.205, 14.489]]}, "notes_on_the_results": {"known_limit": "Where our DFT code holds a lanthanide's 4f shell in the core, it uses pslibrary's PAW files with an added f projector. That projector was set by agreement with VASP, so a repeat in VASP isn't wholly independent. "}, "run_times": ["melt and quench of 2 cells with the learned potential PET-MAD, 64 runs (162 atoms): 2,104 to 6,999 s each on 4 vCPUs (AMD EPYC, Intel Xeon).", "r²SCAN relaxation in our DFT code, 127 runs (162 atoms): 196 to 1,359 s each on 16 vCPUs (AMD EPYC, Intel Xeon).", "HSE06 single point in our DFT code, 4 runs (162 atoms): 490 to 1,117 s each on 16 vCPUs (AMD EPYC, Intel Xeon)."]}